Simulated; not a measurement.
{"formula": "Mg2ZnCrN4", "space_group": "I-42m", "property": "relaxed structure and formation energy", "method": {"name": "r²SCAN", "program": "dft", "known_error": "On compounds other than oxides and halides in our tests, it missed measured formation enthalpies by 0.06 eV per atom and volumes by 1.6% on average. Its competing phases and elements may have used one too. Put on one zero, their energies agreed within 0.13 meV per atom in nine of ten, but about one magnetic run in fifty ended in another state."}, "notes": ["A learned potential took the relaxation's first steps, and DFT finished it. No distortion of lower symmetry was looked for, except any that an order of spins or orbitals brings, so the crystal may be unstable against one.", "The hull is built from a list of measured and predicted phases of these elements, in the same method. Most of those were relaxed by a learned potential and then loosely by DFT, which in a few left the potential's cell as it was.", "In our tests the cohesive energies of 22 transition metals missed by 0.4 eV per atom on average, and a compound carries its elements' errors in proportion.", "Our list of phases has no other structure of this formula, so none was compared."], "structure": {"cell": {"a": 4.562, "c": 9.011}, "sites": [["Mg", "4d", 0, 0.5, 0.25], ["Zn", "2a", 0, 0, 0], ["Cr", "2b", 0, 0, 0.5], ["N", "8i", 0.221, 0.221, 0.3895]], "relaxed_in": "r²SCAN", "before_relaxation": {"source": "a calculated one from the Alexandria database", "space_group": "I-42m", "cell": {"a": 4.614, "c": 9.088}, "sites": [["Mg", "4d", 0, 0.5, 0.25], ["Zn", "2a", 0, 0, 0], ["Cr", "2b", 0, 0, 0.5], ["N", "8i", 0.2208, 0.2208, 0.3891]]}}, "values": {"formation_energy_eV_per_atom": -0.639, "energy_above_hull_meV_per_atom": 37, "cohesive_energy_eV_per_atom": 4.08, "band_gap_eV": 1.07, "gap_is_direct": false, "least_direct_gap_eV": 1.93, "density_g_per_cm3": 3.93, "volume_Å3_per_atom": 11.72, "magnetic_order": "none", "dimensions_of_bonding": 3, "is_polar": false, "nearest_neighbours_Å": {"Cr–N": 1.74, "Mg–N": 2.05, "Zn–N": 2.06}, "neighbours": {"Mg": "4 N at 2.05 Å [MgN₄ tetrahedron, angles 105 to 112°]", "Zn": "4 N at 2.06 Å [ZnN₄ tetrahedron, angles 104 to 122°]", "Cr": "4 N at 1.74 Å [CrN₄ tetrahedron]", "N": "1 Cr at 1.74 Å, 2 Mg at 2.05 Å and 1 Zn at 2.06 Å"}, "shortest_distances_of_other_pairs_Å": {"Mg–Zn": 3.21, "Mg–Cr": 3.21, "Mg–Mg": 3.23, "Zn–Cr": 3.23}, "lowest_mixture_of_other_formulas": [{"formula": "Mg3CrN4", "space_group": "Pmn2_1", "share_of_atoms": 0.667, "formation_energy_eV_per_atom": -0.878, "structure_is_from": "Alexandria"}, {"formula": "Zn3CrN4", "space_group": "Pmn2_1", "share_of_atoms": 0.333, "formation_energy_eV_per_atom": -0.272, "structure_is_from": "Alexandria"}], "energy_above_that_mixture_meV_per_atom": 37}, "notes_on_the_results": {"notes": ["Through its 4 N, Mg shares corners with 4 Mg (Mg–N–Mg 104°), 4 Zn and 4 Cr. Through its 4 N, Zn shares corners with 8 Mg and 4 Cr. Through its 4 N, Cr shares corners with 8 Mg and 4 Zn.", "The formation energy is relative to hcp Mg, hcp Zn, antiferromagnetic bcc Cr and N₂ molecules.", "No moments survive from a start with parallel spins.", "The band gap is indirect, from a point near k = (0.47, 0, 0.04) to the zone-boundary point k = (0, 0, 1). The least direct gap lies at a point near k = (0.11, 0, 0.94). Here k is in the reciprocal axes of the conventional cell.", "At its size, the gap in r²SCAN is typically 20 to 40% too narrow, by our tests, and can be under half the real one."]}, "run_times": {"relaxation_and_ground_state": ["The learned potential PET-OMat, first guess at the structure, which DFT may not use (8 atoms): 11 s on 4 vCPUs (AMD EPYC).", "r²SCAN single point, 2 runs (8 atoms): 8 s (5×5×5 k-mesh, spin-polarised) and 9 s (400 k-points) on 4 vCPUs (AMD EPYC).", "r²SCAN relaxation (8 atoms, 5×5×5 k-mesh, 5 steps): 8 s on 4 vCPUs (AMD EPYC).", "r²SCAN single point with band energies, 3 runs (8 atoms, 5×5×5 k-mesh): from 7 s (bands at 37 k-points) to 11 s (bands at 70 k-points) on 4 vCPUs (AMD EPYC), summing to 26 s.", "Together these used 4.1 vCPU-minutes."]}}